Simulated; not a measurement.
{"material": "amorphous SiO₂/largely crystalline HfO₂ with an oxide layer of 50% B and 50% V", "family": "dipole layers between amorphous silica and largely crystalline hafnia", "design": {"dopant": "B", "codopant": "V", "share": 50}, "added_cations_1e14_per_cm2": {"B": 3.63, "V": 3.63}, "method": "Learned potentials made this structure. NEP89 quenched the two films, and PET-MAD relaxed them, and then, with every mass set to 25 u, melted the middle of the stack at 5000 K, held it at 3200 K for 4.5 ps, cooled it to 1400 K in 9 ps and then to 100 K, and relaxed it. r²SCAN at 500 eV (PAW, Γ point, dipole correction) then relaxed it for up to 12 steps, towards 0.12 eV/Å. Atoms tagged 0 stayed where the potentials put them, and those tagged 2 moved as one body. The undoped stacks' and crystalline oxides' values were calculated beforehand in the DFT code, with the same PAW files. A threshold shift is the vacuum step of a blank, which is the same stack with a layer of HfO₂, less this stack's.", "check_against_measurements": "This method missed its check: for six elements, differences between mean shifts were 0.32 V off, where 0.25 was allowed and predicting no change gives 0.44. That supports a large change's direction, and not its size. The other quantities are unchecked. No measured shift was compared for B. No measured shift was compared for V.", "limits": "There is no silicon channel, gate metal or fixed charge, and the layer was put at the interface by hand. The potentials have no explicit long-range electrostatics. PET-MAD's energies favour large dipoles more than r²SCAN's do, so it probably exaggerates differences between layers. The slab's free faces can set its gap. The melt's height is fixed by an assumed volume for each oxide, which the added thickness mostly repeats.", "note": "This is one small glass. Its step scatters from glass to glass by 0.6 to 1.2 V, depending on the layer, so only the mean of many is a prediction. A state's shares are as the DFT code divides it among the atoms, and another division would give other shares.", "zero_of_the_shifts": "The blank only adds HfO₂ to HfO₂, which should shift nothing, yet its vacuum step lies 0.26 ± 0.05 V from that of the stack with no layer, for an unknown cause. So the zero of these shifts is unsure by about that much, and those from the blank were mostly more negative than the measured ones. This layer's mean shift is negative from the blank and positive from the stack with no layer, so the calculation doesn't show which way it moves a threshold.", "threshold_shift_of_all_cells_V": {"mean": -0.164, "standard_error": 0.074, "cells": 119, "mean_from_the_stack_with_no_layer": 0.111}, "r2SCAN": {"vacuum_step_hafnia_less_silica_eV": -1.676, "slab_gap_eV": 1.476, "highest_filled_state_shares": {"O": 0.95, "Si": 0.01, "Hf": 0.02, "B": 0.01, "V": 0.0}, "lowest_empty_state_shares": {"O": 0.21, "Si": 0.0, "Hf": 0.01, "B": 0.03, "V": 0.75}, "threshold_shift_V": -0.146, "largest_force_left_eV_per_angstrom": 0.091, "dopants": {"B": {"effective_coordination_number": 2.94, "oxygen_bond_angstrom": 1.373, "share_of_its_oxygens_on_Si": 0.33, "share_of_its_oxygens_on_Hf": 0.5}, "V": {"effective_coordination_number": 4.01, "oxygen_bond_angstrom": 1.724, "share_of_its_oxygens_on_Si": 0.12, "share_of_its_oxygens_on_Hf": 0.76}}, "Si_O_Si_bridges": 42, "oxygens_on_one_Si": 12, "O_O_bonds": 0}, "structure_from_the_learned_potentials": {"cell_angstrom": [10.5, 10.5, 29.0], "elements": "O O Si O O O O O O Si Si Si Si O O Si O Si O O O Si Si O O Si O O Si O O O O Si O Si Si O O Si O O O O O O O O Si O O O Si O O O O Si Si Si Si O Si Si O O O O O Si O O Hf O O Hf O Hf Hf O O O Hf Hf O O Hf O Hf O Hf O O O Hf O Hf O O O O O Hf O O O O O O O O O O O O O O O O Hf O O Hf Hf O O O Hf O O Hf Hf O O O Hf O O Hf Hf O Hf Hf Hf O O O O B B V O O O V O O V O O O B B O O O V O", "tags": "110010010100100011101110111010101001111001101001011001010110000100111010212121212121211122222212111112212222111211112111111211222211222212212122111111111111111111111111", "positions_angstrom": [[1.584, 4.029, 12.336], [4.286, 8.483, 9.743], [0.344, 5.976, 6.05], [9.718, 9.804, 5.239], [4.584, 1.804, 9.85], [4.152, 6.838, 7.737], [7.251, 0.693, 5.123], [8.914, 4.189, 10.995], [0.529, 8.757, 7.357], [9.193, 8.664, 11.085], [0.458, 9.596, 8.73], [3.5, 6.407, 6.31], [9.204, 3.694, 17.134], [6.832, 5.11, 6.6], [0.654, 3.058, 7.782], [5.507, 4.121, 6.469], [6.812, 0.03, 9.541], [4.527, 6.281, 14.12], [7.974, 5.648, 9.002], [6.113, 8.684, 7.743], [1.581, 2.382, 10.266], [5.474, 3.105, 9.475], [8.338, 5.698, 10.597], [4.323, 5.068, 5.853], [5.648, 0.486, 11.869], [2.947, 8.923, 10.563], [7.698, 4.054, 17.59], [5.189, 3.599, 7.977], [0.531, 2.092, 9.072], [5.562, 2.706, 5.597], [10.027, 9.455, 12.214], [8.28, 10.356, 7.326], [8.06, 9.864, 14.097], [6.818, 10.139, 8.01], [4.544, 0.043, 5.207], [1.781, 2.444, 11.9], [4.238, 1.102, 11.27], [9.238, 7.011, 10.974], [9.625, 9.238, 9.608], [5.759, 1.071, 5.76], [3.595, 9.379, 7.357], [4.889, 5.319, 12.889], [7.052, 2.797, 9.672], [9.48, 6.137, 6.98], [3.367, 2.121, 12.203], [8.721, 3.647, 7.33], [3.735, 7.748, 5.348], [1.676, 8.983, 9.602], [0.486, 8.895, 5.723], [9.556, 2.147, 9.648], [4.558, 5.33, 15.409], [1.92, 6.02, 6.528], [4.563, 8.34, 8.161], [8.17, 1.253, 11.483], [1.916, 9.595, 5.278], [5.141, 4.206, 10.608], [0.292, 7.362, 5.154], [5.96, 4.678, 11.924], [7.042, 0.081, 11.116], [8.717, 0.44, 5.855], [3.476, 9.358, 5.729], [0.119, 4.393, 5.572], [10.071, 3.192, 6.566], [8.38, 2.68, 10.571], [9.642, 1.796, 5.853], [0.574, 0.648, 8.353], [3.198, 10.403, 11.105], [0.689, 1.583, 12.695], [7.63, 9.109, 11.424], [8.234, 5.179, 7.467], [0.398, 7.165, 15.897], [5.866, 0.78, 7.356], [6.62, 5.918, 22.35], [9.59, 4.77, 15.942], [4.872, 7.031, 22.059], [5.764, 4.215, 16.466], [6.619, 4.544, 23.822], [4.543, 4.088, 19.814], [1.373, 3.254, 23.45], [10.113, 5.716, 20.225], [3.122, 4.545, 23.821], [2.869, 0.206, 16.164], [8.372, 8.504, 23.446], [1.368, 9.957, 19.635], [1.374, 9.759, 21.864], [5.14, 7.708, 18.549], [8.521, 9.895, 19.793], [6.774, 0.688, 20.159], [3.12, 5.918, 22.348], [3.121, 9.794, 23.822], [10.122, 0.671, 22.346], [10.121, 4.547, 23.823], [3.122, 2.104, 23.877], [6.622, 7.354, 23.875], [1.369, 4.494, 19.713], [1.373, 4.508, 21.866], [8.281, 4.688, 19.668], [4.44, 4.988, 18.052], [5.545, 7.554, 14.212], [4.914, 0.013, 18.003], [5.419, 0.13, 15.279], [8.37, 4.509, 21.868], [8.372, 3.254, 23.45], [10.134, 3.936, 18.449], [10.122, 2.106, 23.874], [3.121, 7.353, 23.873], [4.872, 1.782, 22.06], [10.122, 7.357, 23.874], [1.958, 8.862, 13.89], [3.078, 5.691, 20.213], [0.867, 8.87, 17.783], [8.37, 9.758, 21.862], [0.057, 10.47, 15.411], [8.477, 6.619, 18.401], [7.22, 8.616, 16.763], [8.901, 10.42, 17.841], [8.371, 7.033, 22.059], [2.773, 3.167, 19.636], [5.699, 2.601, 19.247], [1.785, 8.998, 15.866], [3.146, 0.296, 20.213], [6.516, 5.389, 20.167], [10.376, 7.201, 18.485], [6.621, 0.668, 22.35], [8.477, 2.198, 13.841], [1.449, 5.948, 18.245], [10.121, 9.797, 23.816], [1.373, 8.504, 23.446], [4.871, 9.756, 21.865], [1.373, 1.785, 22.059], [4.736, 9.454, 19.691], [9.602, 0.532, 13.443], [4.872, 4.506, 21.864], [6.622, 2.104, 23.876], [6.622, 9.795, 23.821], [4.872, 8.502, 23.449], [10.208, 0.533, 20.291], [8.371, 1.785, 22.059], [3.121, 0.668, 22.35], [6.564, 9.079, 14.933], [1.371, 7.034, 22.058], [3.386, 6.777, 18.214], [10.121, 5.919, 22.35], [4.872, 3.253, 23.448], [2.722, 7.921, 11.799], [8.004, 2.693, 19.742], [3.006, 6.78, 13.827], [10.111, 8.527, 19.903], [7.411, 3.039, 13.815], [6.839, 2.027, 19.683], [0.28, 5.677, 15.122], [2.953, 8.423, 19.465], [1.607, 4.584, 14.739], [0.943, 0.904, 18.013], [6.86, 7.454, 17.953], [6.814, 3.424, 12.577], [0.119, 5.674, 13.378], [4.435, 0.76, 16.539], [6.868, 3.575, 14.956], [6.988, 8.655, 19.549], [3.129, 7.762, 16.54], [1.174, 4.707, 13.386], [2.552, 7.898, 13.156], [6.451, 6.182, 16.989], [4.674, 2.441, 16.576], [9.488, 2.233, 16.524], [10.15, 0.692, 16.986], [6.989, 5.845, 11.471]]}, "structure_after_r2SCAN": {"cell_angstrom": [10.5, 10.5, 29.0], "elements": "O O Si O O O O O O Si Si Si Si O O Si O Si O O O Si Si O O Si O O Si O O O O Si O Si Si O O Si O O O O O O O O Si O O O Si O O O O Si Si Si Si O Si Si O O O O O Si O O Hf O O Hf O Hf Hf O O O Hf Hf O O Hf O Hf O Hf O O O Hf O Hf O O O O O Hf O O O O O O O O O O O O O O O O Hf O O Hf Hf O O O Hf O O Hf Hf O O O Hf O O Hf Hf O Hf Hf Hf O O O O B B V O O O V O O V O O O B B O O O V O", "tags": "110010010100100011101110111010101001111001101001011001010110000100111010212121212121211122222212111112212222111211112111111211222211222212212122111111111111111111111111", "positions_angstrom": [[1.583, 4.087, 12.336], [4.296, 8.508, 9.741], [0.344, 5.976, 6.05], [9.718, 9.804, 5.239], [4.575, 1.85, 9.875], [4.152, 6.838, 7.737], [7.251, 0.693, 5.123], [8.868, 4.22, 11.025], [0.529, 8.757, 7.357], [9.162, 8.7, 11.089], [0.458, 9.596, 8.73], [3.5, 6.407, 6.31], [9.071, 4.023, 17.04], [6.832, 5.11, 6.6], [0.654, 3.058, 7.782], [5.507, 4.121, 6.469], [6.808, 0.076, 9.533], [4.389, 6.482, 14.01], [7.977, 5.649, 9.001], [6.113, 8.684, 7.743], [1.579, 2.418, 10.253], [5.453, 3.151, 9.485], [8.313, 5.734, 10.598], [4.323, 5.068, 5.853], [5.614, 0.502, 11.874], [2.95, 8.959, 10.534], [7.576, 4.413, 17.509], [5.189, 3.599, 7.977], [0.528, 2.095, 9.068], [5.562, 2.706, 5.597], [9.938, 9.521, 12.237], [8.28, 10.356, 7.326], [7.866, 10.083, 13.976], [6.818, 10.139, 8.01], [4.544, 0.043, 5.207], [1.751, 2.51, 11.888], [4.206, 1.14, 11.279], [9.214, 7.046, 10.976], [9.626, 9.261, 9.617], [5.759, 1.071, 5.76], [3.595, 9.379, 7.357], [4.762, 5.562, 12.75], [7.03, 2.843, 9.684], [9.48, 6.137, 6.98], [3.324, 2.144, 12.216], [8.721, 3.647, 7.33], [3.735, 7.748, 5.348], [1.68, 8.983, 9.58], [0.486, 8.895, 5.723], [9.554, 2.168, 9.662], [4.5, 5.532, 15.287], [1.92, 6.02, 6.528], [4.563, 8.34, 8.161], [8.125, 1.299, 11.488], [1.916, 9.595, 5.278], [5.085, 4.288, 10.565], [0.292, 7.362, 5.154], [5.857, 4.811, 11.888], [7.006, 0.103, 11.109], [8.717, 0.44, 5.855], [3.476, 9.358, 5.729], [0.119, 4.393, 5.572], [10.071, 3.192, 6.566], [8.367, 2.721, 10.554], [9.642, 1.796, 5.853], [0.574, 0.648, 8.353], [3.178, 10.443, 11.07], [0.605, 1.685, 12.647], [7.585, 9.123, 11.389], [8.234, 5.179, 7.467], [0.319, 7.428, 15.674], [5.866, 0.78, 7.356], [6.436, 6.29, 22.239], [9.459, 5.082, 15.835], [4.687, 7.404, 21.948], [5.638, 4.466, 16.435], [6.435, 4.918, 23.711], [4.352, 4.436, 19.711], [1.189, 3.627, 23.339], [9.94, 6.084, 20.114], [2.938, 4.918, 23.71], [2.664, 0.541, 16.031], [8.188, 8.877, 23.335], [1.182, 10.305, 19.516], [1.19, 10.132, 21.752], [4.947, 8.042, 18.502], [8.336, 10.26, 19.686], [6.594, 1.079, 20.039], [2.936, 6.29, 22.236], [2.937, 10.168, 23.711], [9.937, 1.044, 22.235], [9.937, 4.92, 23.712], [2.937, 2.477, 23.766], [6.437, 7.727, 23.764], [1.19, 4.847, 19.607], [1.189, 4.882, 21.755], [8.102, 5.072, 19.558], [4.238, 5.316, 17.948], [5.33, 7.812, 14.075], [4.709, 0.337, 17.88], [5.226, 0.457, 15.148], [8.185, 4.882, 21.756], [8.188, 3.626, 23.338], [9.995, 4.28, 18.35], [9.937, 2.479, 23.763], [2.936, 7.726, 23.761], [4.687, 2.155, 21.948], [9.937, 7.73, 23.763], [1.906, 9.064, 13.784], [2.9, 6.049, 20.106], [0.669, 9.178, 17.629], [8.185, 10.132, 21.751], [-0.117, 10.735, 15.311], [8.303, 7.018, 18.278], [6.931, 8.944, 16.618], [8.724, 10.727, 17.722], [8.187, 7.406, 21.947], [2.595, 3.521, 19.561], [5.556, 3.001, 19.069], [1.636, 9.298, 15.731], [2.955, 0.65, 20.102], [6.348, 5.778, 20.056], [10.198, 7.554, 18.405], [6.437, 1.041, 22.238], [8.37, 2.383, 13.81], [1.275, 6.295, 18.129], [9.936, 10.17, 23.704], [1.188, 8.877, 23.335], [4.687, 10.128, 21.754], [1.189, 2.158, 21.948], [4.531, 9.811, 19.584], [9.463, 0.7, 13.348], [4.688, 4.88, 21.753], [6.438, 2.477, 23.764], [6.438, 10.168, 23.71], [4.688, 8.874, 23.337], [10.018, 0.898, 20.173], [8.187, 2.158, 21.947], [2.937, 1.041, 22.239], [6.32, 9.37, 14.77], [1.187, 7.407, 21.946], [3.207, 7.116, 18.103], [9.936, 6.292, 22.239], [4.688, 3.626, 23.337], [2.697, 7.974, 11.772], [7.841, 3.075, 19.651], [2.826, 6.91, 13.83], [9.939, 8.894, 19.806], [7.287, 3.205, 13.824], [6.679, 2.412, 19.553], [0.23, 5.89, 15.018], [2.748, 8.783, 19.342], [1.51, 4.707, 14.729], [0.767, 1.216, 17.902], [6.647, 7.802, 17.852], [6.639, 3.563, 12.612], [0.098, 5.772, 13.283], [4.234, 1.078, 16.406], [6.771, 3.744, 14.979], [6.817, 9.017, 19.427], [3.006, 8.115, 16.438], [1.142, 4.793, 13.359], [2.452, 8.032, 13.109], [6.25, 6.489, 16.943], [4.45, 2.753, 16.477], [9.319, 2.542, 16.456], [9.979, 0.989, 16.873], [6.952, 5.916, 11.439]]}, "run_times": ["melt and quench of 2 cells with the learned potential PET-MAD, 64 runs (168 atoms): 3,073 to 8,856 s each on 4 vCPUs (AMD EPYC, Intel Xeon).", "r²SCAN relaxation, 128 runs (168 atoms): 133 to 904 s each on 16 vCPUs (AMD EPYC, Intel Xeon).", "HSE06 single point, 4 runs (168 atoms): 426 to 1,150 s each on 16 vCPUs (AMD EPYC, Intel Xeon)."]}